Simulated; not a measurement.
{"formula": "Y11Sn10", "space_group": "I4/mmm", "property": "surface energy and work function", "of": {"face": "(1 0 1)", "termination": "2 Sn, with Y at 0.29 Å beneath it as cut"}, "method": {"name": "r²SCAN on a slab", "program": "dft", "known_error": "In our r²SCAN tests, work functions were 0.2 eV too low on average and up to 0.7 (37 faces of 16 crystals), and five elements' mean surface energies within 21% of measurement; compounds' are untested."}, "notes": ["The surface stress is rough: in our test on one face of a metal, it went from 0.8 to 1.9 N/m with the mesh and the thickness.", "The slab is bare and stoichiometric. A learned potential (PET-OMat) chose its cut and starting positions, from which r²SCAN relaxed it. A reconstruction may have been missed, and no other thickness was tried.", "The values leave out spin–orbit coupling."], "caution": "Some of these results are doubtful; see the notes after them.", "structure": {"cell": {"a": 11.625, "c": 17.149}, "sites": [["Y", "4e", 0, 0, 0.3366], ["Y", "8h", 0.175, 0.175, 0], ["Y", "16n", 0, 0.2517, 0.1891], ["Y", "16n", 0, 0.3296, 0.3986], ["Sn", "4d", 0, 0.5, 0.25], ["Sn", "4e", 0, 0, 0.1148], ["Sn", "8h", 0.3721, 0.3721, 0], ["Sn", "8i", 0.3554, 0, 0], ["Sn", "16m", 0.2062, 0.2062, 0.3231]], "relaxed_in": "r²SCAN", "starting_structure": "a calculated one from the Materials Project", "slab": {"atoms": 84, "thickness_A": 19.2, "surface_cell": {"a": 11.62, "b": 11.88, "gamma": 119.3}}}, "values": {"surface_energy_J_per_m2": 0.95, "work_function_eV": 4.08, "tensile_surface_stress_averaged_over_directions_N_per_m": 1.8, "outer_atoms_move_out_from_slab_middle_A": {"Sn": 0.02}}, "ground_state": {"method": "r²SCAN", "program": "dft", "energy_above_hull_meV_per_atom": 5, "magnetic_order": "none"}, "notes_on_the_results": {"notes": ["Relaxing forms new Y–Sn bonds of 3.10 Å in place of severed ones.", "It moves Sn atoms by up to 2.5 Å, so the values are of a face that has rearranged, and may no longer end as it was cut.", "The cut breaks 24.9 Y–Sn (3.07 to 3.50 Å), 6.6 Y–Y (3.48 to 3.81 Å) and 4.2 Sn–Sn (2.89 to 3.36 Å) bonds per nm², for the two new faces together."]}, "run_times": {"this_property": ["The learned potential PET-OMat, first guess at the structure, which DFT may not use (42 atoms): 8 s on 4 vCPUs (AMD EPYC).", "The learned potential PET-OMat, screening and relaxations of candidate slabs, 4 runs: from 46 s (at most 112 atoms, 1 face) to 4.7 min (at most 160 atoms, 6 faces) on 16 vCPUs, summing to 9.6 min.", "r²SCAN relaxation in a fixed cell, 6 runs (84 atoms, 16 k-points, cell with vacuum): from 2.1 min (6 steps) to 4.5 min (9 steps) on 16 vCPUs (AMD EPYC), summing to 21 min.", "r²SCAN single point, 9 runs: from 96 s to 3.6 min (both of those: 84 atoms, 25 k-points, cell with vacuum) on 16 vCPUs, summing to 22 min.", "Together these used 14 vCPU-hours.", "These runs were for 6 cuts of its faces together."]}}